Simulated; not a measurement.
{"formula": "Mn3Ir", "space_group": "P6_3/mmc", "property": "surface energy and work function", "of": {"face": "(1 0 -1 0)", "termination": "2 Mn, with MnIr at 0.69 Å beneath it as cut"}, "method": {"name": "r²SCAN on a slab", "program": "dft", "known_error": "In our r²SCAN tests on four faces of Fe and Ni, work functions were 0.25 to 1.0 eV too low, and Fe's mean surface energy matched measurement; other magnets' are untested."}, "notes": ["The slab was started in the crystal's magnetic order, and no other was tried at the face.", "The surface stress is rough: in our test on one face of a metal, it went from 0.8 to 1.9 N/m with the mesh and the thickness.", "The moments are sizes, for each element's outermost atoms, however deep those lie. Each is within a sphere whose radius is about 0.4 of its atom's shortest bond, so a change in that bond at the face changes the value by that alone.", "The cut breaks 33.0 Mn–Mn (2.77 Å) and 16.5 Mn–Ir (2.70 Å) bonds per nm², for the two new faces together.", "The slab is bare and stoichiometric. A learned potential (PET-OMat) chose its cut and starting positions, from which r²SCAN relaxed it. A reconstruction may have been missed, and no other thickness was tried.", "The values leave out spin–orbit coupling.", "The remaining notes are on the crystal's structure and ground state.", "r²SCAN can give a metal moments that are too large, or that the real one lacks, and can choose the wrong order.", "r²SCAN's large moments on Mn made several metals' volumes over 5% too large in our tests."], "caution": "The crystal's structure or ground state is in some doubt; see the notes after the results.", "values": {"surface_energy_J_per_m2": 1.73, "work_function_eV": 4.28, "tensile_surface_stress_averaged_over_directions_N_per_m": 1.0, "outer_atoms_move_out_from_slab_middle_A": {"Mn": -0.02}, "moment_within_spheres_of_topmost_atoms_μB": {"Mn": 4.0}, "their_moment_within_spheres_in_the_crystal_μB": {"Mn": 3.75}}, "structure": {"cell": {"a": 5.433, "c": 4.42}, "sites": [["Mn", "6h", 0.8305, 0.661, 0.25], ["Ir", "2c", "1/3", "2/3", 0.25]], "relaxed_in": "r²SCAN", "starting_structure": "a calculated one from the Materials Project", "slab": {"atoms": 24, "thickness_A": 14.0, "surface_cell": {"a": 4.42, "b": 5.49, "gamma": 90.0}}}, "ground_state": {"method": "r²SCAN", "program": "dft", "energy_above_hull_meV_per_atom": 28, "magnetic_order": "ferrimagnetic"}, "notes_on_the_results": {"notes": ["The remaining notes are on the crystal's structure and ground state.", "The crystal lies 28 meV per atom above another structure of this formula, one built by analogy with a form of Re₃Ir, in space group Pm-3m.", "A non-collinear magnetic order, of which none was calculated, is likely to be lower.", "In its magnetic order, a distortion strains the crystal by up to 1.0% and shifts atoms by up to 0.06 Å, which is averaged out in the structure that is given."]}, "run_times": {"this_property": ["The learned potential PET-OMat, first guess at the structure, which DFT may not use (8 atoms): 8 s on 4 vCPUs (Intel Xeon).", "The learned potential PET-OMat, screening and relaxations of candidate slabs, 3 runs (at most 96 atoms): from 57 s (1 face) to 1.7 min (12 faces) on 16 vCPUs, summing to 3.7 min.", "r²SCAN relaxation in a fixed cell (24 atoms, 49 k-points, spin-polarised, cell with vacuum, 6 steps): 36 s on 16 vCPUs (AMD EPYC).", "r²SCAN single point (24 atoms, 100 k-points, spin-polarised, cell with vacuum): 4 s on one H100 GPU.", "r²SCAN single point, 2 runs (8 atoms, spin-polarised): 62 s (1,820 k-points) and 2.4 min (1,500 k-points) on 4 vCPUs (AMD EPYC).", "r²SCAN relaxation in a fixed cell, 2 runs (spin-polarised, cell with vacuum): 47 s (24 atoms, 63 k-points, 5 steps) and 96 s (32 atoms, 49 k-points, 6 steps) on 16 vCPUs (AMD EPYC).", "r²SCAN single point, 3 runs (spin-polarised): from 40 s (8 atoms, 2,100 k-points) to 86 s (32 atoms, 100 k-points, cell with vacuum) on 16 vCPUs (AMD EPYC), summing to 3.1 min.", "Together these used 2.8 vCPU-hours and 4 s of an H100.", "These runs were for 3 cuts of its faces together."]}}